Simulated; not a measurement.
{"material": "amorphous Si₀.₈Ta₀.₂O₁.₈N₀.₂ on GaN", "family": "amorphous insulators on GaN and silicon carbide", "design": {"channel": "GaN", "host": "Si", "guest": "Ta", "share": 0.2, "nitrogen": 0.1}, "what": "one cell of amorphous Si₀.₈Ta₀.₂O₁.₈N₀.₂", "formula": "Ta8N8O72Si32", "method": "Quenched from the melt with the learned potential PET-MAD, which also gave the vibrations, and relaxed with its cell in r²SCAN (our DFT code). The gap with vibrations is from one snapshot, so its difference from the gap at rest is noisy. A gap is at Γ. It passes over one filled level for every 20 anions, and up to as many empty ones that are spread over fewer than ten atoms. The optical permittivity is from r²SCAN in VASP.", "check_against_measurements": {"summary": "Barriers for holes were compared with 18 photoemission values from three groups, mostly of simple oxides on GaN. A change of insulator within one group's values was 0.63 eV off, against 1.03 eV for predicting no change, but among the metal oxides alone it was hardly better than predicting no change. Barriers for electrons failed the same check (1.6 eV off, no better than no change), and oxynitrides, the interface's own dipole and the other properties are unchecked.", "properties": {"barrier for holes": {"bar": "missed, with an error in a change of 0.63 eV, where 0.5 was allowed and predicting no change gives 1.03", "least_change_taken_as_resolved": "0.65 eV"}}, "failed": {"barrier for electrons": "an error in a change of 1.63 eV, against a bar of 0.50 and 1.60 for predicting no change"}}, "known_limit": "Against 12 measured cases on GaN and SiC, ten of this method's conduction edges were within about 0.8 eV, as often high as low. MgO's was about 3 eV too low, and that of an oxide of Al and Ti 1.5 eV too high. So a change in the barrier for electrons between insulators was no better than predicting none.", "caveats": ["By our own rule, a cell is partly crystallised if its cations' strongest Bragg peak is over half a perfect crystal's. Glassy ones have 0.15 to 0.4 of it, and some lie between.", "The hybrid's gaps of these glasses can miss those of real films by about 2 eV either way. Silica's is 9.9 eV against a measured 8.9 (Afanas'ev and Stesmans, 2000), and MgO's barriers on GaN are 2.3 eV for holes and 0.1 for electrons, against a measured 1.2 and 2.8 (Supardan and colleagues, 2019)."], "quench_ps": 14.4, "partly_crystallised": false, "density_g_cm3": 3.376, "optical_permittivity_zz": 2.535, "gap_ev": {"r2scan": 4.356, "hse06": 5.424, "dielectric_dependent_pbe0": 7.505, "dielectric_dependent_pbe0_with_vibrations": 7.525}, "cations": {"Si": {"anions_around": 4.0, "median_bond_angstrom": 1.626}, "Ta": {"anions_around": 5.375, "median_bond_angstrom": 1.958}}, "largest_force_left_ev_angstrom": 0.048, "structure_from_learned_potential": {"lattice_angstrom": [[12.098, 0.0, 0.0], [0.0, 12.098, 0.0], [0.0, 0.0, 12.098]], "sites_fractional": [["O", 0.1585, 0.2355, 0.8889], ["O", 0.0572, 0.5812, 0.3615], ["O", 0.0846, 0.2706, 0.2835], ["O", 0.8614, 0.4333, 0.9656], ["Si", 0.6227, 0.2718, 0.1558], ["O", 0.4717, 0.0243, 0.9275], ["Si", 0.4738, 0.3108, 0.5997], ["O", 0.7347, 0.2999, 0.7667], ["Si", 0.3464, 0.517, 0.2102], ["N", 0.2636, 0.7735, 0.3944], ["O", 0.6338, 0.1507, 0.2058], ["O", 0.2166, 0.7364, 0.9867], ["Si", 0.8125, 0.0269, 0.6554], ["O", 0.035, 0.9042, 0.6415], ["Si", 0.854, 0.3124, 0.0259], ["O", 0.1207, 0.1183, 0.7034], ["Si", 0.7226, 0.6076, 0.7668], ["Si", 0.0751, 0.7838, 0.6784], ["Si", 0.2085, 0.1945, 0.7718], ["Si", 0.1893, 0.8963, 0.3788], ["O", 0.7066, 0.0787, 0.592], ["O", 0.0576, 0.1767, 0.483], ["Ta", 0.739, 0.3731, 0.6214], ["Si", 0.1339, 0.2524, 0.4049], ["O", 0.3101, 0.7801, 0.1765], ["Si", 0.2888, 0.0616, 0.4177], ["O", 0.8316, 0.2126, 0.9403], ["O", 0.4241, 0.4556, 0.1222], ["Si", 0.291, 0.4364, 0.4405], ["O", 0.8206, 0.5488, 0.6853], ["O", 0.4084, 0.0376, 0.466], ["Si", 0.3421, 0.0472, 0.9122], ["O", 0.9037, 0.6176, 0.0709], ["O", 0.8471, 0.1033, 0.7589], ["O", 0.6163, 0.1372, 0.4296], ["O", 0.5615, 0.9314, 0.6655], ["Ta", 0.9095, 0.9284, 0.3051], ["Si", 0.5129, 0.4672, 0.7915], ["N", 0.1899, 0.9865, 0.4948], ["O", 0.0181, 0.5194, 0.5701], ["O", 0.3997, 0.6152, 0.2852], ["O", 0.9731, 0.6974, 0.6916], ["Ta", 0.5474, 0.0412, 0.5425], ["Si", 0.7649, 0.1857, 0.8283], ["N", 0.6571, 0.9077, 0.2499], ["O", 0.5138, 0.444, 0.9218], ["O", 0.2671, 0.9835, 0.3078], ["N", 0.1558, 0.3847, 0.4701], ["O", 0.2927, 0.1219, 0.0136], ["O", 0.6775, 0.7251, 0.3868], ["O", 0.2552, 0.191, 0.4019], ["Si", 0.2397, 0.8065, 0.8778], ["O", 0.239, 0.5593, 0.7187], ["O", 0.5965, 0.3501, 0.5627], ["O", 0.6009, 0.3871, 0.2312], ["O", 0.6346, 0.8925, 0.8592], ["O", 0.2739, 0.9322, 0.9043], ["O", 0.3378, 0.7456, 0.8113], ["N", 0.0897, 0.7165, 0.1688], ["O", 0.768, 0.2888, 0.3523], ["Ta", 0.7235, 0.0185, 0.1799], ["Si", 0.0657, 0.3328, 0.1643], ["O", 0.1476, 0.7304, 0.5776], ["N", 0.8382, 0.066, 0.3272], ["Ta", 0.9887, 0.6155, 0.2082], ["O", 0.3078, 0.4297, 0.3081], ["Si", 0.603, 0.8363, 0.3546], ["O", 0.7048, 0.5411, 0.0846], ["O", 0.2665, 0.5622, 0.4831], ["O", 0.8665, 0.9316, 0.1583], ["O", 0.7796, 0.9028, 0.6918], ["O", 0.3575, 0.7052, 0.602], ["O", 0.0432, 0.4628, 0.1774], ["O", 0.3824, 0.3726, 0.516], ["O", 0.3394, 0.3284, 0.9631], ["O", 0.9474, 0.3969, 0.4014], ["Si", 0.3653, 0.7456, 0.2934], ["Si", 0.9173, 0.6088, 0.6103], ["Si", 0.7119, 0.4455, 0.1782], ["Si", 0.8108, 0.7299, 0.4012], ["O", 0.6695, 0.0088, 0.0323], ["O", 0.0626, 0.9002, 0.336], ["O", 0.6706, 0.7236, 0.7238], ["Si", 0.6049, 0.0106, 0.9169], ["Ta", 0.1508, 0.4386, 0.6694], ["N", 0.7465, 0.3243, 0.1125], ["Si", 0.0453, 0.4771, 0.4377], ["O", 0.7656, 0.4703, 0.4906], ["Si", 0.812, 0.5541, 0.001], ["O", 0.8643, 0.6612, 0.5025], ["O", 0.1788, 0.2985, 0.0997], ["O", 0.2533, 0.5743, 0.1337], ["Si", 0.215, 0.7036, 0.1157], ["Ta", 0.7687, 0.1597, 0.4446], ["O", 0.5957, 0.9164, 0.4603], ["Si", 0.4505, 0.3759, 0.0189], ["O", 0.1334, 0.7981, 0.7965], ["N", 0.8206, 0.2646, 0.5597], ["O", 0.4775, 0.1787, 0.6078], ["O", 0.4613, 0.3655, 0.7231], ["O", 0.8393, 0.8586, 0.4267], ["O", 0.7694, 0.6182, 0.8901], ["O", 0.3161, 0.1188, 0.7989], ["Si", 0.3443, 0.6475, 0.7229], ["O", 0.7972, 0.4875, 0.2744], ["O", 0.4771, 0.8055, 0.325], ["O", 0.4492, 0.578, 0.7591], ["Si", 0.2588, 0.6948, 0.511], ["O", 0.2291, 0.3039, 0.6947], ["Si", 0.6564, 0.8607, 0.7313], ["Si", 0.8151, 0.4094, 0.3844], ["O", 0.6384, 0.502, 0.7509], ["O", 0.881, 0.7109, 0.2885], ["O", 0.9039, 0.0444, 0.5569], ["Ta", 0.0666, 0.0469, 0.5783], ["O", 0.049, 0.4248, 0.7665], ["O", 0.5256, 0.2737, 0.0619], ["O", 0.6514, 0.1162, 0.8475], ["O", 0.9652, 0.2798, 0.0936], ["Si", 0.2399, 0.245, 0.9961]]}, "structure_after_r2scan": {"lattice_angstrom": [[12.242, 0.442, -0.172], [0.442, 11.948, -0.036], [-0.172, -0.036, 12.159]], "sites_fractional": [["O", 0.1636, 0.2419, 0.8866], ["O", 0.0474, 0.5824, 0.3647], ["O", 0.0898, 0.2688, 0.2815], ["O", 0.8615, 0.4293, 0.9669], ["Si", 0.6307, 0.2748, 0.1482], ["O", 0.4799, 0.0182, 0.9073], ["Si", 0.4789, 0.3137, 0.6007], ["O", 0.7393, 0.2969, 0.7649], ["Si", 0.3423, 0.5168, 0.2117], ["N", 0.2612, 0.7736, 0.4], ["O", 0.6372, 0.1555, 0.2052], ["O", 0.1991, 0.7547, 0.9949], ["Si", 0.8187, 0.0185, 0.6474], ["O", 0.0308, 0.9167, 0.6492], ["Si", 0.8594, 0.3057, 0.0244], ["O", 0.1116, 0.1306, 0.7026], ["Si", 0.7269, 0.6053, 0.7691], ["Si", 0.0706, 0.7899, 0.678], ["Si", 0.2055, 0.1965, 0.7684], ["Si", 0.1845, 0.9, 0.3854], ["O", 0.7089, 0.0732, 0.586], ["O", 0.0539, 0.1856, 0.481], ["Ta", 0.7382, 0.3679, 0.6189], ["Si", 0.1328, 0.2554, 0.4069], ["O", 0.2935, 0.7846, 0.1855], ["Si", 0.286, 0.0571, 0.4301], ["O", 0.8409, 0.2052, 0.9375], ["O", 0.4187, 0.4523, 0.1231], ["Si", 0.2871, 0.4374, 0.441], ["O", 0.8285, 0.5506, 0.6911], ["O", 0.4049, 0.0287, 0.4796], ["Si", 0.3492, 0.0421, 0.9024], ["O", 0.8983, 0.6177, 0.0744], ["O", 0.8509, 0.0915, 0.7543], ["O", 0.6128, 0.1367, 0.4257], ["O", 0.5722, 0.9341, 0.6619], ["Ta", 0.9058, 0.908, 0.3046], ["Si", 0.5211, 0.4705, 0.7906], ["N", 0.1869, 0.9878, 0.5031], ["O", 0.0197, 0.5222, 0.5755], ["O", 0.3969, 0.6125, 0.2865], ["O", 0.9712, 0.7068, 0.6917], ["Ta", 0.5511, 0.0412, 0.539], ["Si", 0.7714, 0.1795, 0.826], ["N", 0.6416, 0.9029, 0.2413], ["O", 0.5039, 0.4562, 0.9205], ["O", 0.2598, 0.984, 0.3181], ["N", 0.1569, 0.3878, 0.467], ["O", 0.3078, 0.122, 0.0051], ["O", 0.6758, 0.722, 0.38], ["O", 0.2541, 0.1894, 0.4135], ["Si", 0.2387, 0.8065, 0.8836], ["O", 0.2471, 0.5588, 0.7238], ["O", 0.5958, 0.3513, 0.5609], ["O", 0.6068, 0.3928, 0.2221], ["O", 0.658, 0.8938, 0.8536], ["O", 0.2818, 0.9299, 0.9012], ["O", 0.3388, 0.7268, 0.8359], ["N", 0.0779, 0.7211, 0.1739], ["O", 0.7761, 0.2838, 0.3522], ["Ta", 0.7149, 0.0091, 0.1799], ["Si", 0.0724, 0.3292, 0.1614], ["O", 0.133, 0.7345, 0.5713], ["N", 0.8275, 0.0502, 0.3228], ["Ta", 0.9867, 0.6162, 0.2087], ["O", 0.3051, 0.4326, 0.3092], ["Si", 0.5938, 0.8344, 0.3463], ["O", 0.7063, 0.5421, 0.0837], ["O", 0.2626, 0.5641, 0.4893], ["O", 0.8556, 0.9146, 0.1592], ["O", 0.7901, 0.8935, 0.6819], ["O", 0.3386, 0.7178, 0.615], ["O", 0.0466, 0.4622, 0.1768], ["O", 0.3814, 0.3737, 0.5187], ["O", 0.3403, 0.3325, 0.9607], ["O", 0.9467, 0.3982, 0.4116], ["Si", 0.3588, 0.7454, 0.2982], ["Si", 0.9158, 0.6138, 0.6173], ["Si", 0.7165, 0.4449, 0.1764], ["Si", 0.8051, 0.7301, 0.4041], ["O", 0.6659, 0.0115, 0.0303], ["O", 0.0586, 0.9042, 0.3433], ["O", 0.676, 0.7223, 0.717], ["Si", 0.613, 0.0119, 0.9091], ["Ta", 0.155, 0.4477, 0.674], ["N", 0.7546, 0.3197, 0.1111], ["Si", 0.0409, 0.4792, 0.4422], ["O", 0.7587, 0.4676, 0.4918], ["Si", 0.8107, 0.5536, 0.0033], ["O", 0.8582, 0.6546, 0.5044], ["O", 0.1861, 0.2958, 0.0987], ["O", 0.2476, 0.5801, 0.1347], ["Si", 0.2022, 0.7123, 0.1208], ["Ta", 0.7641, 0.1517, 0.4396], ["O", 0.5946, 0.9139, 0.4531], ["Si", 0.4496, 0.3811, 0.0138], ["O", 0.1414, 0.7966, 0.7908], ["N", 0.8167, 0.2544, 0.5577], ["O", 0.4831, 0.1803, 0.6067], ["O", 0.4733, 0.3657, 0.7259], ["O", 0.8343, 0.8568, 0.4333], ["O", 0.7691, 0.622, 0.8931], ["O", 0.3126, 0.1114, 0.7893], ["Si", 0.3439, 0.6479, 0.7291], ["O", 0.7965, 0.4846, 0.2769], ["O", 0.4691, 0.8036, 0.324], ["O", 0.4601, 0.5814, 0.739], ["Si", 0.25, 0.6983, 0.5162], ["O", 0.229, 0.3033, 0.6914], ["Si", 0.6707, 0.8603, 0.7258], ["Si", 0.8147, 0.4058, 0.388], ["O", 0.6472, 0.5008, 0.7603], ["O", 0.8767, 0.7178, 0.2916], ["O", 0.9015, 0.0442, 0.5458], ["Ta", 0.0612, 0.0564, 0.578], ["O", 0.0627, 0.4442, 0.7763], ["O", 0.537, 0.2789, 0.0497], ["O", 0.6591, 0.1179, 0.8458], ["O", 0.9746, 0.2757, 0.0913], ["Si", 0.2482, 0.248, 0.9924]]}, "run_times": ["r²SCAN and HSE06 on the channel's crystal in our DFT code (4 atoms): 11 s on 16 vCPUs (Intel Xeon).", "melt, quench and vibrations of the glass with PET-MAD, 6 runs (120 atoms): 2,368 to 2,620 s each on 4 vCPUs (AMD EPYC).", "r²SCAN relaxation of the glass in our DFT code, 6 runs (120 atoms): 159 to 442 s each on 16 vCPUs (AMD EPYC, Intel Xeon).", "levels of the glass in our DFT code, once with HSE06 and twice with dielectric-dependent PBE0, 6 runs (120 atoms): 275 to 693 s each on 16 vCPUs (AMD EPYC, Intel Xeon).", "melt and quench of the insulator on the channel with PET-MAD, 10 runs (296 atoms): 1,007 to 1,860 s each on 16 vCPUs (AMD EPYC, Intel Xeon).", "r²SCAN relaxation of the stack in our DFT code, 10 runs (386 atoms): 314 to 884 s each on 16 vCPUs (AMD EPYC, Intel Xeon)."]}